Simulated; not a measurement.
{"formula": "PtSi", "space_group": "Pnma", "property": "vacancy", "of": {"defect": "Si vacancy", "charge": 0}, "method": {"name": "r²SCAN supercell, relaxed in a fixed cell", "program": "dft", "known_error": "In 25 pure metals the vacancy's energy was 0.3 eV from the measured one on average and up to 1.1 eV off; no alloy or metallic compound was checked, and of magnetic compounds only two oxides, whose O vacancies were 0.3 and 0.9 eV too high."}, "notes": ["It is in a supercell of 64 atoms that repeats every 10.9 Å.", "In the compound the chemical potential of Si is at most its element's, and wherever it is lower, the vacancy costs less by as much.", "The values leave out spin–orbit coupling."], "values": {"formation_energy_with_its_atom_put_in_its_element_eV": 0.32, "the_same_with_no_atom_moved_eV": 0.81, "element_as": "Si (space group Fd-3m)", "change_of_net_moment_muB": 0.0}, "structure": {"cell": {"a": 5.614, "b": 3.609, "c": 5.955}, "sites": [["Pt", "4c", 0.0065, 0.25, 0.194], ["Si", "4c", 0.3219, 0.25, 0.9176]], "relaxed_in": "r²SCAN", "starting_structure": "a measured one from the Crystallography Open Database"}, "ground_state": {"method": "r²SCAN", "program": "dft", "energy_above_hull_meV_per_atom": 0, "magnetic_order": "none"}, "notes_on_the_results": {"notes": ["Relaxing moves the nearest atoms: 6 Pt by up to 0.11 Å outwards; 2 Si by 0.15 Å inwards on average.", "A learned potential (PET-OMat) gave DFT its first guess, and found no other low minimum by pushing the atoms around this vacancy."]}, "run_times": {"this_property": ["The learned potential PET-OMat, relaxations of a supercell with a vacancy (63 atoms, 1 defect position): 36 s on 16 vCPUs (AMD EPYC).", "r²SCAN relaxation in a fixed cell, 2 runs (16 k-points, 4 steps): 2.7 min (64 atoms) and 3.1 min (63 atoms) on 16 vCPUs (AMD EPYC).", "r²SCAN single point, 4 runs (63 atoms): from 48 s (16 k-points) to 5.1 min (144 k-points) on 16 vCPUs, summing to 11 min.", "r²SCAN single point, 2 runs (8 atoms): 4 s (128 k-points) and 33 s (1,152 k-points) on 4 vCPUs.", "Together these used 4.7 vCPU-hours.", "Its runs, timed or not, include those on the perfect crystal, but not any shared ones behind its element's energy."]}}